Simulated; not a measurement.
{"formula": "CoNiRh", "space_group": "Imm2", "property": "magnetocrystalline anisotropy and orbital moments", "method": {"name": "r²SCAN with spin–orbit coupling, in the projected form, by second variation, summed by tetrahedra", "program": "dft", "known_error": "On 20 ferromagnetic metals in our tests, given their measured structures and orders, it had the measured easy direction for 16 and the anisotropy constant within a factor of two for 10, but another order can reverse its sign. r²SCAN has no unique form for spins that can tilt. On 60 random magnets with small cells, in the DFT code but with smearing, older PAW data and coarser k-meshes, the spin–orbit part in its multicollinear form, which we trust less, differed from the projected form's by a median of 21%, and had the other sign for 6. In the projected form, second variation came within 10% of self-consistent runs for 56 of the 58 of those that had both."}, "notes": ["The anisotropy field is 2K/M, the magnetic hardness is √(K/μ₀M²), and the bound on the energy product is for a coercivity as large as that field.", "The anisotropy is for 0 K, and includes the dipolar energy. We haven't tested the orbital moments against measurements.", "The remaining notes are on the crystal's structure and ground state.", "r²SCAN puts the magnetic metals Cr, Fe and Co too low in energy beside many of their compounds, so one that has been made can seem unstable, most of all where that element is among its competing phases.", "r²SCAN can give a metal moments that are too large, or that the real one lacks, and can choose the wrong order."], "caution": "The crystal's structure or ground state is in some doubt; see the notes after the results.", "structure": {"cell": {"a": 2.593, "b": 3.588, "c": 7.706}, "sites": [["Co", "2a", 0, 0, 0], ["Ni", "2a", 0, 0, 0.3386], ["Rh", "2a", 0, 0, 0.6687]], "relaxed_in": "r²SCAN", "starting_structure": "a calculated one from the Alexandria database"}, "values": {"anisotropy_constant_MJ_per_m3": 2.7, "anisotropy_energy_meV_per_magnetic_atom": 0.3, "easy_axis": "c", "hard_axis": "a", "direction_is_clear_of_the_k_point_error": true, "anisotropy_field_T": 5.5, "magnetic_hardness_parameter": 1.5, "bound_on_the_energy_product_kJ_per_m3": 299, "spin_magnetisation_T": 1.23, "orbital_moments_μB": {"spins along c": {"Co": 0.095, "Ni": 0.064, "Rh": 0.064}, "spins along b": {"Co": 0.091, "Ni": 0.056, "Rh": 0.058}}}, "ground_state": {"method": "r²SCAN", "program": "dft", "energy_above_hull_meV_per_atom": 41, "magnetic_order": "ferromagnetic"}, "notes_on_the_results": {"notes": ["Spin–orbit coupling is added to the collinear state by second variation. In r²SCAN the spin moments within atomic spheres are Co 2.17, Ni 0.90, Rh 0.92 μB. The magnetic atoms are taken to be those of Co and Ni.", "The easiest direction is c. Spins along b cost 0.302 meV per magnetic atom more, and along a, the hardest, 0.436. The barrier between the first two is K = 2.70 MJ/m³, to within about 0.13 from the k-points and how they are summed.", "In meV per magnetic atom, the energy along b less that along c is made of +0.277 from spin–orbit coupling in second variation with smearing, +0.026 from removing the smearing and −0.001 from the dipolar fields between the atoms (without a sample's shape). Half the change in each element's spin–orbit energy is Co +0.045, Ni +0.035, Rh +0.192. That splits what two elements cause together equally between them, and would add up to the first part if second order were exact.", "Orbital moments are means over a site's atoms, projected on orthogonalised (Löwdin) atomic orbitals, in second variation, and positive where parallel to the atom's spin.", "The dipolar part is summed over the spin density of the run without spin–orbit coupling. It leaves out each atom's field on itself, taking an atom to be all the points that lie nearest to it.", "In its projected form, r²SCAN sees the spin density only along the direction that is being tested, so a tilt of the spins away from that direction has no exchange field.", "The finest k-mesh has 30,375 points. The directions' energies are summed on it by tetrahedra, which have no smearing but converge more slowly with the k-mesh. The density, the spin and orbital moments and the elements' shares have a Gaussian smearing of 0.1 eV. The PAW data and the cutoff, of 561 eV, are the defaults of the DFT code.", "The remaining notes are on the crystal's structure and ground state.", "The ground state leaves out spin–orbit coupling, which is strong on Rh, and can change or remove the moments, and with them the order and any gap."]}, "run_times": {"this_property": ["r²SCAN single point (3 atoms, 1,125 k-points, spin-polarised): 57 s on 4 vCPUs (Intel Xeon).", "NumPy and SciPy, dipolar sum over the spin density: 2 s on 4 vCPUs (Intel Xeon).", "r²SCAN single point with force-theorem magnetic anisotropy, continued from the converged state, 2 runs (3 atoms, 1,125 k-points, spin-polarised): 5.3 min (9,000-point k-mesh for the non-self-consistent bands) and 11 min (30,375-point k-mesh for the non-self-consistent bands) on 4 vCPUs (Intel Xeon).", "Together these used 70 vCPU-minutes."]}}